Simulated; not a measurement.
{"formula": "Cs2Na3TlO4", "space_group": "P2_1/c", "property": "band gap under pressure", "method": {"name": "r²SCAN, from cells of slightly less and more volume with the shape and atoms relaxed, at 0 K", "program": "dft", "known_error": "In our tests of r²SCAN on nine mostly stiff crystals without moments, the gap's dE/d ln V was on average 1.0 eV from the measured one and its dE/dP 7 meV per GPa, though a soft crystal's error per GPa can be many times that."}, "notes": ["The slopes leave out spin–orbit coupling, which can change them.", "The remaining notes are on the crystal's structure and ground state.", "The gap in r²SCAN is typically 20 to 30% too narrow, by our tests."], "values": {"gap_slope_with_pressure_meV_per_GPa": 67.7, "gap_slope_with_log_volume_eV": -2.69, "least_direct_gap_slope_with_log_volume_eV": -2.7, "hydrostatic_bulk_modulus_GPa": 39.7}, "structure": {"cell": {"a": 6.409, "b": 10.152, "c": 12.618, "beta": 111.15}, "sites": [["Cs", "4e", 0.216, 0.23, 0.1085], ["Cs", "4e", 0.2182, 0.002, 0.8641], ["Na", "4e", 0.1143, 0.7436, 0.198], ["Na", "4e", 0.1373, 0.0073, 0.4315], ["Na", "4e", 0.4089, 0.5254, 0.7945], ["Tl", "4e", 0.4022, 0.7199, 0.0631], ["O", "4e", 0.2357, 0.5586, 0.123], ["O", "4e", 0.2479, 0.1772, 0.3456], ["O", "4e", 0.2753, 0.5985, 0.6085], ["O", "4e", 0.2744, 0.6902, 0.8805]], "relaxed_in": "r²SCAN", "starting_structure": "a calculated one from the Materials Project"}, "ground_state": {"method": "r²SCAN", "program": "dft", "energy_above_hull_meV_per_atom": 0, "band_gap_eV": 2.04, "band_gap_with_spin_orbit_eV": 2.04, "magnetic_order": "none"}, "notes_on_the_results": {"notes": ["With 2% less and more volume (steps of 0.02 in ln V), and the shape and atoms relaxed, the pressure changes by +0.84 and −0.75 GPa, which is a bulk modulus of 39.7 GPa. Each 1% of volume changes a by 0.31%, b by 0.42% and c by 0.25%, and the angles too.", "The r²SCAN gap changes by +54 meV when squeezed and by −53 meV when stretched, so dE/d ln V is −2.69 eV and dE/dP is 67.7 meV per GPa.", "The gap stays direct, so the least direct gap has nearly the same slope."]}, "run_times": {"this_property": ["r²SCAN relaxation in a fixed cell, 9 runs (40 atoms, 54 k-points): from 50 s to 94 s (both of those: 3 steps) on 16 vCPUs (Intel Xeon), summing to 11 min.", "r²SCAN single point with band energies, 3 runs (40 atoms, 16 k-points): from 40 s (bands at 22 k-points) to 41 s (bands at 37 k-points) on 16 vCPUs (Intel Xeon), summing to 2.0 min.", "Together these used 3.5 vCPU-hours."]}}